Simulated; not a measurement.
{"formula": "TaPd14Cu", "space_group": "P4/mmm", "property": "optical response and colour of a metal", "method": {"name": "r²SCAN", "program": "dft", "known_error": "In our tests on 21 metals, its reflectance near 633 nm missed the measured one by 4 percentage points in the median, but by 19 to 28 in copper, TiN and AuAl₂, and in an earlier test by 38 in VN."}, "notes": ["The spectrum is that of independent particles, without local fields or spin–orbit coupling. The free electrons' damping isn't calculated, but taken as 0.1 eV. The transitions between bands are smeared by 0.1 eV, and their lifetimes, which would smooth peaks and dips, are left out.", "A reflectance is a flat surface's at normal incidence, and the colour is that of its mirror reflection in daylight. They and ε are means over polarisations. The film is free-standing and has that mean ε, and the sunlight is AM1.5G. The sphere is far smaller than the wavelength, and a value for a range is a mean over photon energy.", "The lowest plasmon is taken as the first energy at which ε₁ rises through zero with an ε₂ under 2, or under 5 if that zero is sharp. The strongest peak of energy loss can lie far higher. Over 8 eV ε₁ often grazes zero, so the plasmon can be many eV wide, and another zero could have counted. Its energy hasn't been tested against measurement."], "values": {"unscreened_plasma_energy_of_free_electrons_eV": 4.26, "least_unscreened_plasma_energy_over_polarisations_eV": 3.74, "polarisation_of_plasmon_and_onset": "across c", "lowest_plasmon_eV": 8.19, "interband_onset_eV": null, "reflectance_percent": {"450 nm": 61, "550 nm": 64, "633 nm": 67, "650 nm": 67}, "permittivity_at_633_nm": {"ε1": -12, "ε2": 23}, "interband_ε2": {"0.5 eV": 93, "0.75 eV": 77, "1 eV": 57, "1.25 eV": 46, "1.5 eV": 32, "2 eV": 22, "3 eV": 14, "5 eV": 5.9}, "plasmonic_quality_−ε1/ε2_at_633_nm": 0.51, "colour_CIELAB": {"L*": 84, "a*": 1, "b*": 3, "C*": 3}, "sunlight_absorbed_by_an_opaque_piece_percent": 31, "daylight_through_a_10_nm_film_percent": 20, "width_of_hyperbolic_range_eV": 0.0, "absorption_of_a_small_sphere_in_water_um2_per_um3": {"400 to 700 nm": 14, "700 to 1350 nm": 3.3}, "mean_interband_ε2_from_800_to_2500_nm": 59}, "structure": {"cell": {"a": 5.55, "c": 7.711}, "sites": [["Ta", "1a", 0, 0, 0], ["Pd", "1b", 0, 0, 0.5], ["Pd", "1d", 0.5, 0.5, 0.5], ["Pd", "2e", 0, 0.5, 0.5], ["Pd", "2f", 0, 0.5, 0], ["Pd", "8r", 0.2487, 0.2487, 0.2424], ["Cu", "1c", 0.5, 0.5, 0]], "relaxed_in": "r²SCAN", "starting_structure": "a calculated one from the Alexandria database"}, "ground_state": {"method": "r²SCAN", "program": "dft", "energy_above_hull_meV_per_atom": 21, "magnetic_order": "none"}, "notes_on_the_results": {"notes": ["The free electrons' plasma energy is 4.26 eV (4.5 across c and 3.7 along c). The plasmon is given for light polarised across c, where the crystal conducts best. With the transitions between bands, the lowest plasmon lies at 8.19 eV, where that polarisation's ε₁ rises through zero and ε₂, with the free electrons' part, is 1.8.", "For light polarised across c, the ε₂ of the transitions between bands is already over 1 at 0.3 eV, the lowest energy that is looked at, so no onset is given. A clear window, in which it stays under 1 just above the plasmon, is looked for only where the plasmon lies under 5 eV.", "The absorption of a small sphere of it in water has no strong, clear peak between 0.5 and 5 eV, but rises to 89 μm² per μm³ by 5 eV. The sphere's plasmon needs ε₁ near −3.5 and a small ε₂."]}, "run_times": {"this_property": ["r²SCAN single point with independent-particle optics (16 atoms, 256 k-points, 292 bands, k·p interpolation between the k-points): 8.8 min on 4 vCPUs (Intel Xeon)."]}}